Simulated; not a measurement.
{"formula": "NaSnN", "space_group": "P6_3mc", "property": "band gap under pressure", "method": {"name": "r²SCAN+rVV10, from cells of slightly less and more volume with the shape and atoms relaxed, at 0 K", "program": "dft", "known_error": "In our tests of r²SCAN on nine mostly stiff crystals without moments, the gap's dE/d ln V was on average 1.0 eV from the measured one and its dE/dP 7 meV per GPa, though a soft crystal's error per GPa can be many times that."}, "notes": ["Its molecules, chains or layers are only weakly bound to one another, so the modulus, and any slope per GPa, is rough.", "The slopes leave out spin–orbit coupling, which can change them.", "The remaining notes are on the crystal's structure and ground state.", "One of its competing phases is an azide, and r²SCAN makes azides too stable beside N₂. So an azide can seem stable though the real one would release energy by giving off N₂.", "The gap in r²SCAN+rVV10 is typically 20 to 30% too narrow, by our tests."], "values": {"gap_slope_with_pressure_meV_per_GPa": 80.3, "gap_slope_with_log_volume_eV": -4.72, "least_direct_gap_slope_with_log_volume_eV": -4.35, "hydrostatic_bulk_modulus_GPa": 58.8}, "structure": {"cell": {"a": 3.32, "c": 10.806}, "sites": [["Na", "2b", "1/3", "2/3", 0], ["Sn", "2a", 0, 0, 0.2443], ["N", "2b", "1/3", "2/3", 0.6456]], "relaxed_in": "r²SCAN+rVV10", "starting_structure": "a measured one from the Crystallography Open Database"}, "ground_state": {"method": "r²SCAN+rVV10", "program": "dft", "energy_above_hull_meV_per_atom": 0, "band_gap_eV": 1.51, "band_gap_with_spin_orbit_eV": 1.49, "magnetic_order": "none"}, "notes_on_the_results": {"notes": ["With 2% less and more volume (steps of 0.02 in ln V), and the shape and atoms relaxed, the pressure changes by +1.23 and −1.12 GPa, which is a bulk modulus of 58.8 GPa. Each 1% of volume changes a by 0.24% and c by 0.52%.", "The r²SCAN+rVV10 gap changes by +96 meV when squeezed and by −93 meV when stretched, so dE/d ln V is −4.72 eV and dE/dP is 80.3 meV per GPa.", "The least direct gap changes by +88 meV when squeezed and by −86 meV when stretched, so its dE/d ln V is −4.35 eV and its dE/dP is 74.0 meV per GPa."]}, "run_times": {"this_property": ["r²SCAN+rVV10 relaxation in a fixed cell, 5 runs (6 atoms, 484 k-points): from 10 s (1 step) to 18 s (4 steps) on 4 vCPUs (AMD EPYC), summing to 75 s.", "r²SCAN+rVV10 single point with band energies, 3 runs (6 atoms, 147 k-points, bands at 46 k-points): 8 to 9 s each on 4 vCPUs (AMD EPYC), summing to 26 s.", "Together these used 6.7 vCPU-minutes."]}}